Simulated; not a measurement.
{"formula": "RbZnI3", "space_group": "Cmc2_1", "property": "effective masses", "method": {"name": "r²SCAN+rVV10 without spin–orbit coupling or phonons, as the bare bands' conductivity masses, averaged over each edge's carriers at 300 K", "program": "The DFT code and BoltzTraP2 26.3.1", "known_error": "In our tests against HSE06 with spin–orbit coupling, r²SCAN's mean masses were 8% off for the electrons of 12 semiconductors and 13% off for the holes of nine, which were mostly too light."}, "notes": ["A carrier's mass is the harmonic mean over directions.", "The distance to the next band is the least at one k-point, among the states within 0.1 eV of the edge.", "Spin–orbit coupling on its heavy atoms can change the masses markedly.", "The remaining notes are on the crystal's structure and ground state.", "The gap of a halide in r²SCAN+rVV10 is typically 25 to 35% too narrow, by our tests.", "With spin–orbit coupling a gap in r²SCAN+rVV10 is usually too narrow, so it needn't be nearer the real one than the gap without."], "caution": "The crystal's structure or ground state is in some doubt; see the notes after the results.", "structure": {"cell": {"a": 8.318, "b": 14.481, "c": 6.765}, "sites": [["Rb", "4a", 0, 0.1384, 0], ["Zn", "4a", 0, 0.4264, 0.124], ["I", "4a", 0, 0.4002, 0.5131], ["I", "8b", 0.2317, 0.145, 0.51]], "relaxed_in": "r²SCAN+rVV10", "starting_structure": "a calculated one from the Open Quantum Materials Database"}, "values": {"electron_mass_mₑ": 0.41, "electron_masses_by_direction_mₑ": {"along a": 0.24, "along b": 0.38, "along c": 1.5}, "electron_density_of_states_mass_mₑ": 0.6, "effective_density_of_conduction_states_at_300_K_per_cm3": 1.2e+19, "conduction_bottom_at": "Γ", "distance_to_the_next_conduction_band_eV": 0.0, "hole_mass_mₑ": 1.8, "hole_masses_by_direction_mₑ": {"along a": 0.89, "along b": 3.6, "along c": 4.5}, "hole_density_of_states_mass_mₑ": 2.6, "effective_density_of_valence_states_at_300_K_per_cm3": 1e+20, "valence_top_at": "Γ", "distance_to_the_next_valence_band_eV": 0.0}, "ground_state": {"method": "r²SCAN+rVV10", "program": "dft", "energy_above_hull_meV_per_atom": 20, "magnetic_order": "none"}, "notes_on_the_results": {"notes": ["The remaining notes are on the crystal's structure and ground state.", "The crystal's relaxation moved far from the starting structure.", "The crystal's relaxation began in space group P2_1 with 10 atoms in the primitive cell, and ended within 0.03 Å of the higher symmetry of space group Cmc2_1."]}, "run_times": {"this_property": ["r²SCAN+rVV10 single point with band energies, 6 runs (10 atoms, 24 k-points): from 16 s (bands at 40 k-points) to 61 s (bands at 320 k-points) on 16 vCPUs (Intel Xeon), summing to 4.0 min.", "BoltzTraP2, band interpolation and Boltzmann transport (10 atoms, 8 bands, 797 irreducible k-points): 19 s on 4 vCPUs (AMD EPYC).", "Together these used 64 vCPU-minutes."]}}